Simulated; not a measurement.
{"formula": "KLiNbBr6", "space_group": "C2/c", "property": "effective masses", "method": {"name": "r²SCAN+rVV10 without spin–orbit coupling or phonons, as the bare bands' conductivity masses, averaged over each edge's carriers at 300 K", "program": "The DFT code and BoltzTraP2 26.3.1"}, "notes": ["A carrier's mass is the harmonic mean over directions.", "The distance to the next band is the least at one k-point, among the states within 0.1 eV of the edge.", "A density-of-states mass is that of one band with both spins which would hold as many carriers.", "The moments are held in their order, which a real crystal may have lost at 300 K. Another order, even of nearly the same energy, can halve or double a heavy mass.", "Coordinates of k are in the reciprocal axes of the conventional cell.", "The remaining notes are on the crystal's structure and ground state.", "Without a U, the gap in r²SCAN+rVV10 of a compound with moments on an open d shell can be several times too narrow.", "r²SCAN+rVV10 can choose the wrong magnetic order, or give one to a crystal that really has none."], "caution": "Some of these results are doubtful; see the notes after them.", "structure": {"cell": {"a": 6.913, "b": 11.857, "c": 13.739, "beta": 90.38}, "sites": [["K", "4a", 0, 0, 0], ["Li", "4e", 0, 0.3247, 0.25], ["Nb", "4e", 0, 0.6642, 0.25], ["Br", "8f", 0.1294, 0.4975, 0.8578], ["Br", "8f", 0.1755, 0.191, 0.8586], ["Br", "8f", 0.1984, 0.1819, 0.3607]], "relaxed_in": "r²SCAN+rVV10", "starting_structure": "a calculated one from the Alexandria database"}, "values": {"electron_mass_mₑ": 6.3, "electron_masses_by_direction_mₑ": {"along b": 4.2, "along a": 4.8, "along c": 36}, "electron_density_of_states_mass_mₑ": 6.9, "effective_density_of_conduction_states_at_300_K_per_cm3": 4.6e+20, "conduction_bottom_at": "zone-boundary point k = (0.5, 0.5, 0)", "distance_to_the_next_conduction_band_of_its_spin_eV": 0.0, "distance_to_the_conduction_bottom_of_the_other_spin_eV": 0.47, "hole_mass_mₑ": 5.2, "hole_masses_by_direction_mₑ": {"at 16° from a": 2.5, "at 16° from the normal to the ab plane": 7.0, "along b": 39}, "hole_density_of_states_mass_mₑ": 4.6, "effective_density_of_valence_states_at_300_K_per_cm3": 2.5e+20, "valence_top_at": "near k = (0.47, 0.02, 0.24)", "distance_to_the_next_valence_band_of_its_spin_eV": 0.0, "distance_to_the_valence_top_of_the_other_spin_eV": 1.85}, "ground_state": {"method": "r²SCAN+rVV10", "program": "dft", "energy_above_hull_meV_per_atom": 47, "magnetic_order": "ferromagnetic", "kind_of_order_is_decided_in_this_method": false}, "notes_on_the_results": {"notes": ["The gap of these bands, 0.39 eV, is well under HSE06's, 1.46, so their edges may be other states than the real ones, or have other shapes.", "The remaining notes are on the crystal's structure and ground state.", "The crystal's relaxation began in space group P-31c with 18 atoms in the primitive cell, and didn't keep that symmetry.", "The magnetic order is undecided, since the lowest states are too close to rank with confidence."], "on_the_method": {"known_error": "We have no test on magnets or on bands as narrow as its electrons' and holes', whose masses depend strongly on the functional, and whose real carriers often hop as small polarons."}}, "run_times": {"this_property": ["r²SCAN+rVV10 single point with band energies, 6 runs (18 atoms, 75 k-points, spin-polarised): from 20 s (bands at 2 k-points) to 2.1 min (bands at 320 k-points) on 16 vCPUs, summing to 6.2 min.", "BoltzTraP2, band interpolation and Boltzmann transport (18 atoms, 8 bands, 362 irreducible k-points): 5 s on 4 vCPUs (AMD EPYC).", "Together these used 1.7 vCPU-hours."]}}